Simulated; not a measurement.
{"formula": "LiTl3Mo2O8", "space_group": "P6_3mc", "property": "elastic stiffness", "method": {"name": "r²SCAN, from the stresses under strains of about 1% with the atoms relaxed, at 0 K", "program": "dft", "known_error": "In our tests of r²SCAN on semiconductors and insulators without moments, the bulk modulus was typically 6% from the measured one (167 crystals), and the shear modulus 4%, mostly too high (57)."}, "notes": ["The constants are the independent ones, in Voigt's notation, with x along a and y in the plane of a and b.", "The first three moduli are a polycrystal's, as Hill's means of Reuss's and Voigt's bounds, and they give the sound speeds and the Debye temperature. The hydrostatic bulk modulus is a single crystal's, in the limit of zero pressure. The minimum conductivity is Cahill's estimate of what vibrations alone would carry in the same solid fully disordered, at high temperature, and isn't the crystal's.", "An elastically stable crystal can still have unstable vibrations.", "The values leave out spin–orbit coupling.", "The remaining notes are on the crystal's structure and ground state.", "In a wide-gap oxide of Ti, V, Nb, Ta, Mo or W, the gap in r²SCAN is typically 0 to 15% below the measured edge of absorption, by our tests.", "With spin–orbit coupling a gap in r²SCAN is usually too narrow, so it needn't be nearer the real one than the gap without."], "values": {"bulk_modulus_GPa": 35.7, "shear_modulus_GPa": 9.3, "young_modulus_GPa": 25.6, "poisson_ratio": 0.38, "elastically_stable": true, "elastic_constants_GPa": {"C11": 61.5, "C12": 33.6, "C13": 23.1, "C33": 46.1, "C44": 4.7}, "density_g_per_cm3": 6.33, "hydrostatic_bulk_modulus_GPa": 34.9, "bulk_modulus_bounds_GPa": [34.9, 36.5], "shear_modulus_bounds_GPa": [7.9, 10.6], "universal_anisotropy_index": 1.8, "bulk_over_shear_modulus": 3.86, "young_moduli_along_x_y_z_GPa": [40.2, 40.2, 34.9], "linear_compressibilities_along_x_y_z_per_TPa": [6.93, 6.93, 14.7], "longitudinal_sound_speed_km_per_s": 2.76, "transverse_sound_speed_km_per_s": 1.21, "mean_sound_speed_km_per_s": 1.37, "debye_temperature_K": 156, "minimum_lattice_thermal_conductivity_W_per_m_K": 0.43}, "structure": {"cell": {"a": 6.007, "c": 15.779}, "sites": [["Li", "2b", "1/3", "2/3", 0], ["Tl", "2a", 0, 0, 0.1021], ["Tl", "2a", 0, 0, 0.3575], ["Tl", "2b", "1/3", "2/3", 0.199], ["Mo", "2b", "1/3", "2/3", 0.5023], ["Mo", "2b", "1/3", "2/3", 0.7724], ["O", "2b", "1/3", "2/3", 0.391], ["O", "2b", "1/3", "2/3", 0.8824], ["O", "6c", 0.1711, 0.8289, 0.7366], ["O", "6c", 0.4932, 0.5068, 0.5421]], "relaxed_in": "r²SCAN", "starting_structure": "a measured one from the Crystallography Open Database"}, "ground_state": {"method": "r²SCAN", "program": "dft", "energy_above_hull_meV_per_atom": 0, "magnetic_order": "none"}, "run_times": {"this_property": ["r²SCAN relaxation in a fixed cell for the elastic constants, 3 runs (28 atoms, 50 k-points): from 69 s (2 steps) to 2.5 min (7 steps) on 4 vCPUs, summing to 4.9 min.", "r²SCAN relaxation in a fixed cell for the elastic constants (28 atoms, 50 k-points, 7 steps): 6 s on one H100 GPU.", "r²SCAN relaxation in a fixed cell for the elastic constants (28 atoms, 50 k-points, 7 steps): 51 s on 16 vCPUs (AMD EPYC).", "Together these used 33 vCPU-minutes and 6 s of an H100."]}}